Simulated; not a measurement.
{"title": "the first reaction of H₂O₂ near the Si–Si back bond of (*Si)₂(*SiH)SiF, on Si(100)-(2×1), with one H on each dimer atom", "sort": "an etchant's first reaction at a bond", "process": "chemical etching, by neutral molecules or atoms in a vacuum, with no ions, light or solvent", "equation": "the surface + H₂O₂(g) → H₂O (near the surface, with no covalent bond to it) + O (on its neighbour Si41 and the site's own Si49), with the surface's Si41–Si49 (the named bond) parted", "notation": "A star marks an atom that is bound to the rest of the solid, a dot a dangling bond, and (g) one molecule or atom in the gas.", "surface": "Si(100)-(2×1), with one H on each dimer atom. On the reacting Si atom, F took the place of H.", "molecules": ["H₂O₂, hydrogen peroxide"], "method": {"slab": "The slab was cut from the bulk crystal, with 7 atomic layers and an H-capped back. The lowest 2 layers and their H are held. For this record DFT relaxed all but the 32 held atoms of the slab's 80 (Si₅₆H₂₃F), in a periodic cell of 10.87 by 10.87 Å at 90° (1.18 nm²) that is 25 Å high.", "dft": "Plane-wave PAW DFT, with a cutoff of 570 eV (around which the plane waves fade out), a 2×2 mesh of k-points shifted from Γ by 0.5 and 0.5 of a step, Gaussian smearing of 0.01 eV and a dipole correction. Each gas is one molecule in a box, at the same cutoff. Structures were converged on r²SCAN+rVV10's own forces, to 0.03 eV/Å unless a doubt says otherwise, by our optimiser, in which a learned potential only chooses the next point. Each energy is then a single point with a search for lower electronic states, magnetic ones included. The values in HSE06-D3(BJ), rev-vdW-DF2 and RPBE are such single points on r²SCAN+rVV10's structures, and not those methods' own minima or saddles. RPBE has no dispersion term, so can put a state that dispersion binds, as it does a large adsorbed molecule, far too high.", "search": "Paths were searched with the potential PET-MAD (PET-MAD-S 1.6, learned from r²SCAN without spin), with D3(BJ) added. From 5 choices of reacting atoms it relaxed 112 poses with the bonds half made, tried to climb from 16 of them to saddles, and drove the bonds from 10 other starts, and found 14 paths, repeats included. The choices were of these sorts: end on; side on. 6 of the lowest paths were then tried in DFT. The record gives one that runs downhill from the gas if there is one, and otherwise the lowest, preferring those without side reactions. Each saddle has a negative curvature in DFT, and was followed down on both sides. A lower path, or another reaction altogether, may exist. Any barrier between the gas and the path's start wasn't searched for in DFT. Beside those counts, a second search from 40 new starts, with another learned potential, offered DFT no further path. Paths that begin after some other reaction were refused.", "zero_point_terms": "They are harmonic, from the vibrations of 14 atoms at and around the reacting bonds, with all the others held.", "warnings": "The optimiser's points go through the program's interface for dynamics, which can warn of a trajectory's energy whenever the search jumps to an unrelated structure. A real change of electronic state at a given structure shows against its single point, and is then listed as a doubt."}, "known_errors": ["Where 17 saddles from the same search were set against experiments, mostly for small molecules on silicon and metals, r²SCAN+rVV10's energy from the gas was off by 0.38 eV on average (70% of their mean size), and too low in 16. Against seven measured activation energies of eliminations from silanes, halodisilanes and germanes in the gas, r²SCAN+rVV10 with zero-point terms was off by 0.18 eV on average (8%), and missed our mark on the changes between like reactions (0.28 eV off, or about 100% of their mean size). On those molecules ωB97M-V (7%) and CCSD(T) (5%) met our marks. The highest step of one atom's removal didn't predict the measured activation energies of eight whole etches of Si and SiO₂, and missed our mark. Three of those, all by halogens or their atoms, had a stage for which no path to a stable product was found, and the other five were off by 0.8 eV on average (about 80%).", "In a random 44 steps with a whole barrier, a harder search from another seed moved that by a mean 0.04 eV (3%), and lowered no highest saddle by over 0.05 eV, but in two it found only a barrier 0.3 or 0.5 eV (5 or 48%) higher. Of eight with a partial or stray path, it lowered one by 1.05 eV (75% of those barriers' mean). Of 11 with no barrier, it gave a saddle in one. ", "Energies are electronic ones, extrapolated to no smearing, with no zero-point, thermal or entropy terms and no spin–orbit coupling. They hold for this slab and coverage, and the slab's size wasn't varied for this case.", "Only this bond was searched, so the etchant may react more easily at another. "], "doubts": ["This is the flat monohydride, whereas a wafer that was last cleaned in HF is rougher and richer in H.", "Some of these results are doubtful; see the notes after them."], "reacting_bonds": {"mechanism_searched": "A search for the cleavage of just this bond found no path from the whole etchant and surface. So this one asked only for one O–O bond's parting beside it, and the equation tells what followed.", "how_the_search_began": "side on", "bonds_to_break": ["O81–O82"], "pairs_that_the_search_drew_together": ["Si49–O81", "Si48–O82"], "bonds_free_to_break_or_stay": ["Si49–Si48"]}, "outcome": "One saddle was found on the path.", "values": [{"quantity": "barrier", "definition": "The energy of the saddle less that of the adsorbed complex. The path itself starts 0.15 eV above the latter, and no barrier between those two was calculated.", "eV": {"r²SCAN+rVV10": 0.6, "HSE06-D3(BJ)": 0.97, "rev-vdW-DF2": 0.48, "RPBE": 0.71}, "agreement": "The slab's 3 methods with dispersion span 0.49 eV, or 82% of r²SCAN+rVV10's value.", "zero_point_term_to_add_eV": {"r²SCAN+rVV10": -0.05}}, {"quantity": "saddle's energy from the gas", "definition": "The energy of the saddle less that of the reactants apart. It's negative where the saddle lies below the gas's level.", "eV": {"r²SCAN+rVV10": 0.19, "HSE06-D3(BJ)": 0.62, "rev-vdW-DF2": 0.13, "RPBE": 0.81}, "agreement": "The slab's 3 methods with dispersion agree on the sign, and span 0.49 eV, or 258% of r²SCAN+rVV10's value. RPBE, without dispersion, has the same sign as r²SCAN+rVV10.", "zero_point_term_to_add_eV": {"r²SCAN+rVV10": 0.0}}, {"quantity": "reverse barrier", "definition": "The energy of the saddle less that of the path's end.", "eV": {"r²SCAN+rVV10": 5.53, "HSE06-D3(BJ)": 5.76, "rev-vdW-DF2": 5.11, "RPBE": 5.05}, "agreement": "The slab's 3 methods with dispersion span 0.65 eV, or 12% of r²SCAN+rVV10's value.", "zero_point_term_to_add_eV": {"r²SCAN+rVV10": -0.03}}, {"quantity": "largest rise", "definition": "Each method's own largest rise from one state to a later one, between the reactants and the products, among the states that it calculated. In r²SCAN+rVV10 it's from the adsorbed complex to the saddle.", "eV": {"r²SCAN+rVV10": 0.6, "HSE06-D3(BJ)": 0.97, "rev-vdW-DF2": 0.48, "RPBE": 0.81}, "agreement": "The slab's 3 methods with dispersion span 0.49 eV, or 82% of r²SCAN+rVV10's value.", "zero_point_term_to_add_eV": {"r²SCAN+rVV10": -0.05}}, {"quantity": "adsorption energy", "definition": "The energy of the adsorbed complex less that of the reactants apart. It's negative where the gas binds, before it reacts. Only places near the reacting sites were searched.", "eV": {"r²SCAN+rVV10": -0.41, "HSE06-D3(BJ)": -0.35, "rev-vdW-DF2": -0.35, "RPBE": 0.1}, "agreement": "The slab's 3 methods with dispersion agree on the sign, and span 0.06 eV, or 15% of r²SCAN+rVV10's value. RPBE, without dispersion, has the opposite sign to r²SCAN+rVV10.", "zero_point_term_to_add_eV": {"r²SCAN+rVV10": 0.05}}, {"quantity": "reaction energy", "definition": "The energy of the path's end less that of the reactants apart. It's negative where the step releases energy. The product is the minimum in which this path ends, and may not be the lowest.", "eV": {"r²SCAN+rVV10": -5.35, "HSE06-D3(BJ)": -5.15, "rev-vdW-DF2": -4.98, "RPBE": -4.25}, "agreement": "The slab's 3 methods with dispersion agree on the sign, and span 0.37 eV, or 7% of r²SCAN+rVV10's value. RPBE, without dispersion, has the same sign as r²SCAN+rVV10.", "zero_point_term_to_add_eV": {"r²SCAN+rVV10": 0.03}}], "rate_constants": {"about": "log₁₀ of rates in s⁻¹ over one saddle at one site, by harmonic transition-state theory. Each takes its method's energies, and r²SCAN+rVV10's quantum vibrations of the atoms that the zero-point terms cover, with those under 50 cm⁻¹ raised to that. The spread is that of the methods with dispersion. It isn't the whole error, since tunnelling, other paths, anharmonic motion and the other atoms' entropy are left out. None is given where a barrier is too low for the theory, or from a molecule that the method binds by under 3kT. They haven't been checked against measurements, and aren't rates of growth or etching.", "tables": [{"of": "From the gas over the saddle. It's for a free site and an ideal gas at 1 Torr, and holds while adsorbed molecules mostly desorb again. None is given where they would mostly fill the site.", "rates": [{"celsius": 25, "log10_per_second": {"r²SCAN+rVV10": -1.7, "HSE06-D3(BJ)": -9.0, "rev-vdW-DF2": -0.8, "RPBE": -12.2}, "spread_in_decades": 8.2}, {"celsius": 250, "log10_per_second": {"r²SCAN+rVV10": -0.2, "HSE06-D3(BJ)": -4.4, "rev-vdW-DF2": 0.3, "RPBE": -6.2}, "spread_in_decades": 4.7}, {"celsius": 600, "log10_per_second": {"r²SCAN+rVV10": 0.8, "HSE06-D3(BJ)": -1.7, "rev-vdW-DF2": 1.1, "RPBE": -2.8}, "spread_in_decades": 2.8}]}, {"of": "From the adsorbed complex over the saddle. The molecule can desorb instead, so this doesn't rank gases by how readily they react.", "rates": [{"celsius": 25, "log10_per_second": {"r²SCAN+rVV10": 2.7, "HSE06-D3(BJ)": -3.6, "rev-vdW-DF2": 4.6, "RPBE": null}, "spread_in_decades": 8.2}, {"celsius": 250, "log10_per_second": {"r²SCAN+rVV10": 6.7, "HSE06-D3(BJ)": 3.1, "rev-vdW-DF2": 7.8, "RPBE": null}, "spread_in_decades": 4.7}, {"celsius": 600, "log10_per_second": {"r²SCAN+rVV10": 8.9, "HSE06-D3(BJ)": 6.7, "rev-vdW-DF2": 9.5, "RPBE": null}, "spread_in_decades": 2.8}]}, {"of": "Backwards from the path's end over the saddle.", "rates": [{"celsius": 25, "log10_per_second": {"r²SCAN+rVV10": -81.1, "HSE06-D3(BJ)": -85.0, "rev-vdW-DF2": -74.0, "RPBE": -73.0}, "spread_in_decades": 11.0}, {"celsius": 250, "log10_per_second": {"r²SCAN+rVV10": -41.2, "HSE06-D3(BJ)": -43.4, "rev-vdW-DF2": -37.1, "RPBE": -36.6}, "spread_in_decades": 6.3}, {"celsius": 600, "log10_per_second": {"r²SCAN+rVV10": -20.0, "HSE06-D3(BJ)": -21.3, "rev-vdW-DF2": -17.5, "RPBE": -17.2}, "spread_in_decades": 3.8}]}]}, "states": {"about": "All of these are r²SCAN+rVV10's, unless a key names another method. An atom's number is its place in the cell, and a bonded neighbour is any atom within about 1.3 times the sum of the covalent radii, which at a saddle can be a mere contact. Energies count from the surface before the step, with any arriving gas far away. An imaginary wavenumber is from DFT's curvature along a direction that the optimiser's model gave, so its size is a lower limit. Stiff vibrations are the harmonic ones above 1300 cm⁻¹, of the atoms around the reacting bonds alone. Bader's charges are left out where their basins were doubtful, and on a slab with covalent bonds between like atoms, where their signs can mislead. Löwdin's are on another scale, and are too positive by the electrons that their orbitals miss, as their mean shows. A slab's gap and edges are those of the whole thin slab at its k-points, surface states and underside included, so they aren't the material's own. Those points omit Γ, so they can overstate even the slab's gap, and serve only to compare states. Where a molecule has no bound empty level, its LUMO is a state of its box. The dipole is the whole cell's, and is positive where its positive end is on top.", "in_order": [{"state": "the surface before the step", "is": "a minimum", "lengths_Å": {"Si49–Si48": 2.35}, "stiff_vibrations_per_cm": [2159, 2165], "bonded_neighbours_Å": {"Si48": "Si36 2.35, Si49 2.35, Si56 2.36, Si33 2.38", "Si49": "F80 1.61, Si48 2.35, Si41 2.35, Si52 2.41"}, "loewdin_charges_e": {"Si48": -0.02, "Si49": 0.7, "mean of all atoms": 0.04}, "gap_eV": {"r²SCAN+rVV10": 1.65, "HSE06-D3(BJ)": 2.08}, "band_edges_from_the_vacuum_eV": {"r²SCAN+rVV10": {"highest_filled": -5.43, "lowest_empty": -3.78}, "HSE06-D3(BJ)": {"highest_filled": -5.68, "lowest_empty": -3.6}}, "dipole_e_Å": -0.09}, {"state": "the arriving gas", "is": "a molecule of H₂O₂", "lengths_Å": {"O81–O82": 1.45}, "stiff_vibrations_per_cm": [1335, 1441, 3756, 3760], "bonded_neighbours_Å": {"O81": "H83 0.97, O82 1.45", "O82": "H84 0.97, O81 1.45"}, "loewdin_charges_e": {"O81": -0.36, "O82": -0.36, "mean of all atoms": 0.04}, "homo_lumo_gap_eV": {"r²SCAN+rVV10": 5.96, "HSE06-D3(BJ)": 7.36}}, {"state": "the adsorbed complex", "is": "a minimum off the path, the lowest that was found with the gas whole, which may lie at another site", "energy_eV": -0.41, "lengths_Å": {"O81–O82": 1.45, "H84–F80": 1.9, "H83–Si54": 2.79}, "stiff_vibrations_per_cm": [1368, 1438, 2159, 2190, 3660, 3685], "bonded_neighbours_Å": {"Si54": "H77 1.50, Si46 2.35, Si45 2.36, Si55 2.40", "F80": "Si49 1.63", "O81": "H83 0.97, O82 1.45", "O82": "H84 0.97, O81 1.45", "H83": "O81 0.97", "H84": "O82 0.97"}, "loewdin_charges_e": {"Si54": 0.14, "F80": -0.48, "O81": -0.36, "O82": -0.35, "H83": 0.41, "H84": 0.43, "mean of all atoms": 0.04}, "gap_eV": {"r²SCAN+rVV10": 1.64, "HSE06-D3(BJ)": 2.08}, "dipole_e_Å": -0.12}, {"state": "the path's start", "is": "a minimum", "energy_eV": -0.26, "lengths_Å": {"O81–O82": 1.45, "Si49–O81": 2.81, "Si48–O82": 3.53, "Si49–Si48": 2.36}}, {"state": "the saddle", "is": "a saddle", "energy_eV": 0.19, "lengths_Å": {"O81–O82": 1.66, "Si49–O81": 1.94, "Si48–O82": 3.66, "Si49–Si48": 2.35}, "imaginary_wavenumber_per_cm": 382, "stiff_vibrations_per_cm": [2155, 2156, 3659, 3663], "bonded_neighbours_Å": {"Si48": "Si36 2.34, Si56 2.35, Si49 2.35, Si33 2.38", "Si49": "F80 1.65, O81 1.94, Si48 2.35, Si52 2.46, Si41 2.48", "O81": "H83 0.97, Si49 1.94", "O82": "H84 0.97"}, "loewdin_charges_e": {"Si48": -0.02, "Si49": 0.79, "O81": -0.37, "O82": -0.43, "mean of all atoms": 0.04}, "gap_eV": {"r²SCAN+rVV10": 1.1, "HSE06-D3(BJ)": 1.69}, "dipole_e_Å": 0.04}, {"state": "the path's end", "is": "a minimum", "energy_eV": -5.35, "lengths_Å": {"O81–O82": 3.66, "Si49–O81": 1.63, "Si48–O82": 3.32, "Si49–Si48": 2.34}, "stiff_vibrations_per_cm": [1627, 2145, 2156, 3771, 3860], "bonded_neighbours_Å": {"Si48": "Si56 2.33, Si49 2.34, Si36 2.34, Si33 2.38", "Si49": "F80 1.61, O81 1.63, Si48 2.34, Si52 2.39", "O81": "Si49 1.63, Si41 1.67", "O82": "H83 0.96, H84 0.96"}, "loewdin_charges_e": {"Si48": -0.05, "Si49": 1.15, "O81": -0.78, "O82": -0.71, "mean of all atoms": 0.04}, "gap_eV": {"r²SCAN+rVV10": 1.84, "HSE06-D3(BJ)": 2.27}, "dipole_e_Å": 0.02, "other_bonds_since_the_reactants": "Si41–O81 and O82–H83 formed, and Si41–Si49 and O81–H83 parted"}]}, "structures": {"about": "Positions in Å of the reacting groups and the atoms that hold them, with the vacuum along +z. The minima and saddles are r²SCAN+rVV10's. The slab is periodic in its plane, so two bonded atoms may be printed a cell apart.", "the path's start": "Si33 0.01 5.45 12.52; Si36 2.72 2.71 12.23; Si41 4.16 6.70 13.75; Si48 1.45 4.00 13.74; Si49 3.31 4.83 14.93; Si52 5.01 3.15 14.90; Si56 0.51 2.21 14.94; F80 3.06 5.00 16.54; O81 1.38 6.75 15.62; O82 0.53 5.99 16.51; H83 1.74 7.43 16.22; H84 1.18 5.33 16.82", "the saddle": "Si33 0.00 5.44 12.50; Si36 2.73 2.70 12.23; Si41 4.15 6.71 13.75; Si48 1.44 3.98 13.70; Si49 3.15 4.85 15.05; Si52 4.98 3.22 14.91; Si56 0.51 2.20 14.94; F80 2.97 4.48 16.65; O81 2.10 6.42 15.52; O82 0.83 6.17 16.56; H83 2.59 7.05 16.07; H84 1.22 5.40 17.00", "the path's end": "Si33 0.01 5.43 12.51; Si36 2.72 2.69 12.24; Si41 4.22 6.89 13.76; Si48 1.40 3.92 13.72; Si49 3.09 4.54 15.21; Si52 4.99 3.09 14.98; Si56 0.49 2.14 14.93; F80 2.62 4.39 16.74; O81 3.41 6.12 14.99; O82 0.04 5.51 16.30; H83 0.55 6.25 16.66; H84 0.41 4.74 16.73"}, "notes_on_the_results": {"doubts": ["By the path's end, Si41–Si49 and O81–H83 parted too. The search didn't ask for that, and the energies include it."]}, "run_times": ["r²SCAN+rVV10 relaxation, with the learned potential PET-MAD choosing the steps, 13 runs (80 to 84 atoms): 25 to 172 s each on 16 vCPUs (AMD EPYC, Intel Xeon).", "r²SCAN+rVV10 single point, with a search for lower electronic states, 16 runs (80 to 84 atoms): 44 to 238 s each on 16 vCPUs (AMD EPYC, Intel Xeon).", "search for the step's paths with the learned potential PET-MAD and D3(BJ), 2 runs (84 atoms): 1,032 to 6,885 s each on 16 vCPUs (AMD EPYC, Intel Xeon).", "starts for a second search with the learned potential PET-MAD and D3(BJ), 2 runs (84 atoms): 329 to 374 s each on 8 vCPUs (AMD EPYC).", "searches for saddles and their ends with a learned potential, and not DFT, 2 runs (84 atoms): 78 to 193 s each on one shared H100.", "r²SCAN+rVV10 relaxation of a molecule in the DFT code, with the learned potential PET-MAD choosing the steps (4 atoms): 28 s on 8 vCPUs (AMD EPYC).", "r²SCAN+rVV10 single point of a molecule in the DFT code, with a search for lower electronic states (4 atoms): 27 s on 8 vCPUs (AMD EPYC).", "r²SCAN+rVV10 search for saddles and their ends in the DFT code, with the learned potential PET-MAD choosing the steps, 2 runs (84 atoms): 782 to 1,690 s each on 16 vCPUs (AMD EPYC, Intel Xeon).", "search for the lowest product with the learned potential PET-MAD and D3(BJ) (84 atoms): 270 s on 16 vCPUs (Intel Xeon).", "rev-vdW-DF2 single point of a molecule in the DFT code, with a search for lower electronic states (4 atoms): 20 s on 8 vCPUs (AMD EPYC).", "RPBE single point of a molecule in the DFT code, with a search for lower electronic states (4 atoms): 10 s on 8 vCPUs (AMD EPYC).", "HSE06-D3(BJ) single point of a molecule in the DFT code, with a search for lower electronic states (4 atoms): 17 s on 8 vCPUs (AMD EPYC).", "ωB97M-V single point of a molecule in the DFT code, with a search for lower electronic states (4 atoms): 41 s on 8 vCPUs (AMD EPYC).", "rev-vdW-DF2 single point, with a search for lower electronic states, 3 runs (80 to 84 atoms): 32 to 56 s each on 16 vCPUs (AMD EPYC, Intel Xeon).", "RPBE single point, with a search for lower electronic states, 3 runs (80 to 84 atoms): 26 to 72 s each on 16 vCPUs (AMD EPYC, Intel Xeon).", "HSE06-D3(BJ) single point, with a search for lower electronic states, 3 runs (80 to 84 atoms): 13 to 17 s each on one H200.", "ωB97M-V single point, with a search for lower electronic states, 3 runs (80 to 84 atoms): 32 to 40 s each on one H200.", "r²SCAN+rVV10 force constants by finite differences in the DFT code, 6 runs (80 to 84 atoms): 524 to 1,974 s each on 16 vCPUs (AMD EPYC, Intel Xeon).", "r²SCAN+rVV10 force constants by finite differences in the DFT code (4 atoms): 91 s on 8 vCPUs (AMD EPYC).", "rev-vdW-DF2 single points on 3 structures in the DFT code, with a search for lower electronic states (84 atoms): 137 s on 16 vCPUs (AMD EPYC).", "RPBE single points on 3 structures in the DFT code, with a search for lower electronic states (84 atoms): 101 s on 16 vCPUs (AMD EPYC).", "HSE06-D3(BJ) single points on 3 structures in the DFT code, with a search for lower electronic states (84 atoms): 40 s on one H200.", "search for open lines to the bond with the learned potential PET-MAD and D3(BJ) (84 atoms): 583 s on 16 vCPUs (AMD EPYC).", "search for an intact product with the learned potential PET-MAD and D3(BJ) (84 atoms): 503 s on 16 vCPUs (AMD EPYC)."]}